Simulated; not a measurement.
{"formula": "Ca3Pt4Ga2", "space_group": "C2/m", "property": "optical response and colour of a metal", "method": {"name": "r²SCAN", "program": "dft", "known_error": "In our tests on 21 metals, its reflectance near 633 nm missed the measured one by 4 percentage points in the median, but by 19 to 28 in copper, TiN and AuAl₂, and in an earlier test by 38 in VN."}, "notes": ["The spectrum is that of independent particles, without local fields or spin–orbit coupling. The free electrons' damping isn't calculated, but taken as 0.1 eV. The transitions between bands are smeared by 0.1 eV, and their lifetimes, which would smooth peaks and dips, are left out.", "A reflectance is a flat surface's at normal incidence, and the colour is that of its mirror reflection in daylight. They and ε are means over polarisations. The film is free-standing and has that mean ε, and the sunlight is AM1.5G. The sphere is far smaller than the wavelength, and a value for a range is a mean over photon energy.", "The lowest plasmon is taken as the first energy at which ε₁ rises through zero with an ε₂ under 2, or under 5 if that zero is sharp. The strongest peak of energy loss can lie far higher. Over 8 eV ε₁ often grazes zero, so the plasmon can be many eV wide, and another zero could have counted. Its energy hasn't been tested against measurement."], "values": {"unscreened_plasma_energy_of_free_electrons_eV": 4.24, "least_unscreened_plasma_energy_over_polarisations_eV": 2.26, "polarisation_of_plasmon_and_onset": "in the direction in which the crystal conducts best", "lowest_plasmon_eV": 11.62, "interband_onset_eV": null, "reflectance_percent": {"450 nm": 46, "550 nm": 49, "633 nm": 53, "650 nm": 55}, "permittivity_at_633_nm": {"ε1": -5.1, "ε2": 9.4}, "interband_ε2": {"0.5 eV": 71, "0.75 eV": 50, "1 eV": 30, "1.25 eV": 19, "1.5 eV": 13, "2 eV": 9.0, "3 eV": 7.5, "5 eV": 5.2}, "plasmonic_quality_−ε1/ε2_at_633_nm": 0.54, "colour_CIELAB": {"L*": 76, "a*": 2, "b*": 4, "C*": 4}, "sunlight_absorbed_by_an_opaque_piece_percent": 41, "daylight_through_a_10_nm_film_percent": 43, "width_of_hyperbolic_range_eV": 0.0, "absorption_of_a_small_sphere_in_water_um2_per_um3": {"400 to 700 nm": 23, "700 to 1350 nm": 6.2}, "mean_interband_ε2_from_800_to_2500_nm": 34}, "structure": {"cell": {"a": 10.442, "b": 4.25, "c": 8.654, "beta": 100.81}, "sites": [["Ca", "2a", 0, 0, 0], ["Ca", "4i", 0.3825, 0, 0.6165], ["Pt", "4i", 0.0949, 0, 0.6309], ["Pt", "4i", 0.2757, 0, 0.9107], ["Ga", "4i", 0.3114, 0, 0.2213]], "relaxed_in": "r²SCAN", "starting_structure": "a calculated one from the Alexandria database"}, "ground_state": {"method": "r²SCAN", "program": "dft", "energy_above_hull_meV_per_atom": 64, "magnetic_order": "none"}, "notes_on_the_results": {"notes": ["The free electrons' plasma energy is 4.24 eV (6.0 along b, 3.5 at 35° from c and 2.3 at 24° from a). The plasmon is given for light polarised in the direction in which the crystal conducts best. That polarisation's ε₁ first rises through zero at 7.81 eV, but with an ε₂ of 2.8 that is too damped to count as a plasmon. With such a loss a zero counts only if its width is under a fifth of its energy, and this one's width is 3.51 eV. The lowest zero that is sharp, or has little loss, is the plasmon at 11.62 eV.", "For light polarised in the direction in which the crystal conducts best, the ε₂ of the transitions between bands is already over 1 at 0.3 eV, the lowest energy that is looked at, so no onset is given. A clear window, in which it stays under 1 just above the plasmon, is looked for only where the plasmon lies under 5 eV.", "At 633 nm, by axis, ε is −13 + 9.5i along b, −4.7 + 11i nearly perpendicular to the ab plane and 2.8 + 7.3i at 9° from a. Depending on the polarisation, the reflectance runs from 31 to 75%, a contrast of 44 points.", "The absorption of a small sphere of it in water has no strong, clear peak between 0.5 and 5 eV, but rises to 74 μm² per μm³ by 5 eV. The sphere's plasmon needs ε₁ near −3.5 and a small ε₂.", "From 1.33 eV to 8 eV, the highest that is looked at, ε₁ is negative for one polarisation and positive for another, and that is the widest of several such stretches. But to count as hyperbolic it has to be larger in size than ε₂ in both, and no such range is 0.05 eV wide. Within that stretch it comes nearest at 2.86 eV, where ε is −4.5 + 5.3i along b and 5.4 + 6.5i at 16° from a."]}, "run_times": {"this_property": ["r²SCAN single point with independent-particle optics (9 atoms, 300 k-points, 155 bands, k·p interpolation between the k-points): 3.1 min on 4 vCPUs (Intel Xeon)."]}}